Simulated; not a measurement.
{"formula": "Bi2Si3O9", "space_group": "P6_3/m", "property": "lattice thermal conductivity", "of": {"temperature_K": 600}, "method": {"name": "the phonons' Boltzmann equation with three-phonon, four-phonon and isotope scattering, and wave-like tunnelling between branches, on forces from r²SCAN", "program": "The DFT code, phono3py 4.13 and FourPhonon 1.3, with our own scripts for the force constants", "known_error": "In our test of r²SCAN near 300 K on 7 crystals with such strongly damped phonons, it was typically a factor of 1.4 from the measured value, and mostly too low."}, "notes": ["The crystal is taken as perfectly ordered, and any mixing of its elements on one kind of site, as in a solid solution, would usually lower the conductivity, and greatly if their masses differ widely.", "The conductivity is a mean over directions, for the perfect lattice as it is at 0 K, whether or not that survives to this temperature.", "The force constants were fitted to the forces in 50 randomly displaced supercells, with Born charges found by perturbation theory with r²SCAN.", "The strongest bonds set the cubic forces' share, which says little of a loosely held atom.", "The carriers' medians are weighted by the heat that each mode carries, and that of the free path needn't be the product of the other two. These medians follow whichever modes still carry the heat, so more scattering can raise them.", "Branches are counted from the lowest at each wavevector.", "The phonons' mesh has 245 wavevectors, and a listed mode's share of the heat is that of all its equivalent wavevectors together. The modes nearest Γ also stand for the longer waves that the mesh misses, so their shares, and those of the lowest frequencies, depend on the mesh. The four-phonon rates are sampled at random, so the lifetime and share of a mode that is scattered mostly that way can be far off.", "Tunnelling between branches is in the conductivity, and is left out of the shares of the heat and of the medians. Tunnelling isn't calculated again for any figure in grains, with one isotope or without four-phonon scattering.", "The grains' walls are taken to scatter every phonon.", "Wavevectors q are in the reciprocal axes of the conventional cell.", "The vibrations are calculated without spin–orbit coupling, which can shift them with such heavy atoms.", "The remaining notes are on the crystal's structure and ground state.", "With spin–orbit coupling a gap in r²SCAN is usually too narrow, so it needn't be nearer the real one than the gap without."], "caution": "Some of these results are doubtful; see the notes after them.", "structure": {"cell": {"a": 6.844, "c": 9.51}, "sites": [["Bi", "4f", "1/3", "2/3", 0.0252], ["Si", "6h", 0.2793, 0.0653, 0.25], ["O", "6h", 0.0565, 0.8102, 0.25], ["O", "12i", 0.0787, 0.6632, 0.6086]], "relaxed_in": "r²SCAN", "starting_structure": "a calculated one from the Materials Project"}, "values": {"conductivity_W_per_m_K": 1.6, "conductivity_by_axis_W_per_m_K": {"a": 1.7, "b": 1.7, "c": 1.5}, "isotopically_pure_conductivity_W_per_m_K": 1.6, "conductivity_in_100_nm_grains_W_per_m_K": 1.3, "lattice_thermal_diffusivity_mm2_per_s": 0.6, "isochoric_heat_capacity_MJ_per_m3_K": 2.64, "heat_carriers": {"median_free_path_nm": 24, "median_speed_km_per_s": 2.4, "median_lifetime_ps": 7.8, "percent_of_heat_capacity_that_carries_half_the_heat": 0.34}, "frequency_below_which_heat_is_carried_cm-1": {"50%": 41, "90%": 314}, "percent_of_heat_by_frequency_cm-1": {"0 to 50": 68, "50 to 100": 13, "100 to 150": 2, "150 to 200": 3, "200 to 250": 2, "250 to 300": 2, "300 to 350": 1, "350 to 400": 2, "400 to 450": 2, "450 to 500": 2, "over 500": 4}, "percent_of_heat_by_branch": {"1": 24, "2": 22, "3": 25, "4": 2, "5": 6, "6": 1, "7 to 84": 20}, "modes_that_carry_the_most_heat": [{"branch": 3, "at": "q = (1/7, 0, 0)", "equivalent_wavevectors": 6, "frequency_cm-1": 39, "speed_km_per_s": 4.5, "lifetime_ps": 11, "percent_of_heat": 9.5}, {"branch": 1, "at": "q = (1/7, 0, 1/5)", "equivalent_wavevectors": 12, "frequency_cm-1": 27, "speed_km_per_s": 2.4, "lifetime_ps": 19, "percent_of_heat": 8.1}, {"branch": 3, "at": "q = (1/7, 0, 1/5)", "equivalent_wavevectors": 12, "frequency_cm-1": 45, "speed_km_per_s": 3.5, "lifetime_ps": 7.7, "percent_of_heat": 6.9}, {"branch": 2, "at": "q = (1/7, 0, 0)", "equivalent_wavevectors": 6, "frequency_cm-1": 26, "speed_km_per_s": 3.0, "lifetime_ps": 17, "percent_of_heat": 6.8}, {"branch": 3, "at": "q = (0, 0, 1/5)", "equivalent_wavevectors": 2, "frequency_cm-1": 27, "speed_km_per_s": 3.6, "lifetime_ps": 34, "percent_of_heat": 6.1}, {"branch": 1, "at": "q = (1/7, 0, 0)", "equivalent_wavevectors": 6, "frequency_cm-1": 21, "speed_km_per_s": 2.4, "lifetime_ps": 19, "percent_of_heat": 4.8}, {"branch": 2, "at": "q = (1/7, 0, 1/5)", "equivalent_wavevectors": 12, "frequency_cm-1": 31, "speed_km_per_s": 2.6, "lifetime_ps": 9.6, "percent_of_heat": 4.6}, {"branch": 1, "at": "q = (1/7, 0, 2/5)", "equivalent_wavevectors": 12, "frequency_cm-1": 39, "speed_km_per_s": 2.1, "lifetime_ps": 8.2, "percent_of_heat": 2.1}], "heat_capacity_weighted_anharmonic_linewidth_percent_of_frequency": 5.0, "that_linewidth_without_four_phonon_scattering_percent": 3.3, "cubic_forces_at_classical_thermal_displacements_percent_of_harmonic": 19, "four_phonon_percent_of_heat_carrying_phonons_scattering": 19, "tunnelling_percent_of_conductivity": 29}, "ground_state": {"method": "r²SCAN", "program": "dft", "energy_above_hull_meV_per_atom": 3, "magnetic_order": "none"}, "notes_on_the_results": {"notes": ["The conductivity would be 20% higher without four-phonon scattering, and unchanged in the relaxation-time approximation.", "Our own correction for the longest sound waves, which phono3py's mesh samples poorly, gives 14% of the conductivity.", "At 600 K its phonons are strongly damped. Heat then also shifts their frequencies, which is left out, and can change the value by a third or more.", "A separate calculation of its harmonic spectrum, by frozen waves, found no imaginary mode at its own wavevectors.", "The remaining notes are on the crystal's structure and ground state.", "Without spin–orbit coupling, a wide gap in r²SCAN of an oxide of Bi is typically within about 10% of the measured edge of absorption."]}, "run_times": {"this_property": ["Drawing of randomly displaced supercells: 3 s on 4 vCPUs (AMD EPYC).", "r²SCAN single point, 44 runs: from 9 s (140 atoms, 1 k-point) to 35 s (140 atoms, 6 k-points) on 16 vCPUs (AMD EPYC), summing to 11 min.", "r²SCAN single point, 10 runs: from 13 s (84 atoms, 1 k-point) to 23 s (84 atoms, 2 k-points) on 4 vCPUs, summing to 2.9 min.", "r²SCAN DFPT permittivity and Born charges with their ground state (28 atoms, 48 k-points, 48-point k-mesh for the density and further k-points of its own for the field's response): 19 s on 16 vCPUs (AMD EPYC).", "phono3py and FourPhonon, phonon Boltzmann transport with three-phonon scattering and randomly sampled four-phonon processes, after a fit of force constants to given forces (28 atoms, 245 three-phonon q-points): 3.8 min on 16 vCPUs (Intel Xeon).", "Together these used 4.2 vCPU-hours."]}}